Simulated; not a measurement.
{"defect": "interstitial Cl", "place": "0.9 Å into the amorphous InGaZnO₄ from interface 1, amorphous InGaZnO₄ under amorphous Al₂O₃", "stack": "amorphous Al₂O₃ on amorphous InGaZnO₄", "series": ["an interstitial at one place by the interface (at atom O134) in a stack of amorphous Al₂O₃ on amorphous InGaZnO₄, by its element"], "model": "The clean cell has 270 atoms and is 11.0 × 11.0 Å in the plane. It repeats 14 Å of amorphous InGaZnO₄ and 11 Å of amorphous Al₂O₃, with no vacuum. The periodic stack has 14 Å of amorphous InGaZnO₄ and 11 Å of amorphous Al₂O₃, with two abrupt interfaces and no hydrogen. Both glasses were melted and quenched together, with walls to keep their cations from mixing, on the learned potential NEP89, and then annealed on the learned potential PET-MAD, while a restraint kept the layers from polarising along the normal. This one was chosen from 8 that r²SCAN relaxed, by their energies, gaps, built-in fields and odd coordinations. r²SCAN aged it by keeping whichever of 630 local disturbances lowered it, and relaxed its atoms and its period at a fixed area. The disorder of so small a cell leaves a built-in field of about 0.4 V/nm in the amorphous InGaZnO₄, in r²SCAN. It is one model of many possible local structures.", "method": "Plane-wave PAW DFT in our DFT code, with waves that fade out about a cutoff of 510 eV and end at 561, the one k-point (¼, ¼, ¼) and 0.01 eV of Gaussian smearing. The meta-GGA r²SCAN and the screened hybrid HSE06 each relaxed all the atoms, at a fixed lattice. The learned potential PET-MAD, which knows no charge, relaxed 124 starts near this site and proposed 32 forms. Rough neutral single points, and then the relaxed states' orbitals, suggested which charges could be stable with the Fermi level between about 0.0 and 4.2 eV on HSE06's scale below. No charge past ±4 was tried, nor past ±2 in a cell that differs from the clean one only by an O atom or an added H. r²SCAN relaxed the likeliest forms, and some that were built by rule, with the charge +1, 0 or −1. In each charge that it held, it also relaxed any new form among the lowest two that another learned potential found from those forms and 32 or more distortions. That search had two rounds, whose starts and forms are counted together, repeats included. The second had more and other distortions, and handed up to twice as many forms to r²SCAN. HSE06 relaxed the lowest of them and further starts, with the charge +1, 0 or −1. Each charge's lowest state was then solved again, in every functional, with a free spin and a search for lower electronic states. A charge counts only if it stays at the defect. Its periodic images are removed by this study's own solution of Komsa and Pasquarello's model, with a Gaussian charge and a fitted dipole between layers of calculated permittivity, lined up at the far atoms. As a check, HSE06 relaxed each state again in a cell of twice the area, without that search. A layer's band edges are calculated apart, in the same functional on a k-mesh, and lined up by the potential at its inner atoms. They are the bulk material's, and lack a thin layer's confinement, though a monolayer's are those of the lone sheet. A crystal's have r²SCAN's shift from spin–orbit coupling, which nothing else has, and a glass's lie in the tails of its bands. No energy has vibrations or temperature.", "known_errors": "Against 10 measured levels of dangling bonds at Si and SiC under SiO₂, HSE06 was 0.58 eV off on average (28% of the gap). That failed our check, as it did no better between like cases than predicting no change. On Si its +1/0 levels were on average 0.31 eV too low (28%), and its 0/−1 levels 0.13 eV too high (12%). On SiC those of a C adatom over a second-layer C, which may not be the measured centre, were 2.01 eV too high (62%). Against 46 measured levels of main-group defects in bulk crystals, placed in the middle of such stacks' channels, HSE06 gave a value for 43, and was 0.13 eV off on average (7% of the gap). That missed our marks, but beat predicting no change between like cases. Against 24 measured levels of transition metals placed likewise, HSE06 was 0.18 eV off on average (13% of the gap). That passed our check. Against 9 measured levels in insulators, which are less surely assigned, HSE06 gave a value for 7, and was 0.54 eV off on average (8% of the insulator's calculated gap), mostly too low. That missed our marks, but beat predicting no change between like cases. Against 36 measured valence offsets at insulators, HSE06 was 0.73 eV off on average (36% of their size), mostly too low. That missed our marks, but beat predicting no change between like cases. HSE06's isotropic hyperfine couplings were a median of 22% from 9 measured ones. That missed our marks, but beat predicting no change between like cases. This stack's HSE06 barrier for holes from amorphous InGaZnO₄ into amorphous Al₂O₃, as a mean over its interfaces, is 1.21 eV (127%) under one laboratory's measurement, and has the opposite sign, so which side's band edge is the higher is probably wrong here. A 4×4 k-mesh moved r²SCAN's formation energies of seven defects by up to 0.03 eV (about 1%) in a stack on Si that is 12 Å wide, and a Si vacancy's by 0.18 eV (about 5%) in one of 11 Å. The search for forms had one round unless the method says two, and it can miss a lower one, above all in a glass. After one round, a harder search put some charge over 0.1 eV lower in r²SCAN in 18 of 70 random defects, by 0.55 eV on average (19% of those formation energies) and up to 1.3. After two, a third round did so in 8 of 50 others, by 0.47 eV on average (23% of those formation energies) and up to 1.0. A state with fewer than two unpaired electrons had our DFT code's light search for lower electronic states, and its standard one lowered none of 180 such states. In 139 defects, VASP's r²SCAN levels on the same structures differed by 0.02 eV on average (0.8% of the first layer's HSE06 gap).", "notes": ["In HSE06 these atoms have left their sites in the clean stack, by up to 3.3 Å: in charge +1, O84; in charge 0 and −1, Ga14 and O84. The energies and levels of such a charge include that rearrangement.", "In HSE06's charge −1 the stack has rebonded well beyond the defect, and an atom over 5 Å away has moved by over 1 Å. Its energy and levels include that rearrangement.", "In HSE06's charge +1 the stack's own anions have bonded to each other (O84–O102), which takes two holes. A level that makes such a bond may be the stack's own, and the search reaches it beside only some defects.", "In HSE06's charge +1, 0 and −1 the added atom has pushed one of the stack's own over 2 Å away. The place given is the added atom's, and the trap may lie several Å from it.", "In HSE06's charge −1 the atoms that have moved or rebonded reach nearly or right across the cell, so that form may need its own periodic images. ", "A level within about 1 eV of an edge of amorphous InGaZnO₄ may be that of a carrier which the glass traps by itself, beside the defect.", "In HSE06 the valence band of amorphous Al₂O₃ reaches into the gap of amorphous InGaZnO₄, to 0.40 eV, so a level or a Fermi level under that lies in that band."], "conventions": "Edges, levels and orbitals count from each functional's own valence edge of amorphous InGaZnO₄, where that layer comes nearest to the defect. A formation energy has the Fermi level there, and exchanges atoms with Cl₂ molecules. Atoms keep their numbers in the clean stack. The near atoms' places count from the defect's centre, with z across the layers. Each is at its periodic image nearest that, so a bond may cross the cell's edge. An IAO charge is an atom's charge in our DFT code's intrinsic atomic orbitals. A distortion includes any shift of whole layers against each other, which so small a cell can exaggerate.", "band_edges_eV": {"HSE06": {"amorphous InGaZnO₄": {"valence": 0.0, "conduction": 2.62}, "amorphous Al₂O₃": {"valence": 0.4, "conduction": 5.83}}, "HISS": {"amorphous InGaZnO₄": {"valence": 0.0, "conduction": 3.55}, "amorphous Al₂O₃": {"valence": 0.33, "conduction": 6.84}}, "TASK": {"amorphous InGaZnO₄": {"valence": 0.0, "conduction": 2.47}, "amorphous Al₂O₃": {"valence": 0.3, "conduction": 6.42}}, "r²SCAN": {"amorphous InGaZnO₄": {"valence": 0.0, "conduction": 1.51}, "amorphous Al₂O₃": {"valence": 0.37, "conduction": 4.74}}}, "lowest held charges as the Fermi level rises through the gap of amorphous InGaZnO₄": {"HSE06": ["+1", "−1"], "HISS": ["+1", "−1"], "TASK": ["+1", "−1"], "r²SCAN": ["+1", "−1"]}, "charge_transition_levels": [{"charges": "+1/0", "eV": {"HSE06": 1.68, "HISS": 2.13, "TASK": 0.43, "r²SCAN": 0.54}, "against amorphous InGaZnO₄": {"in the gap": ["HSE06", "HISS", "TASK", "r²SCAN"]}, "in_HSE06": {"both_charges_can_be_the_lowest": false, "mass_weighted_distortion_angstrom_root_u": 14.4, "note": "The two charges differ in their bonds, so the distortion and any relaxation energy include that rebonding, which may have a barrier.", "from the edges of amorphous InGaZnO₄, eV": {"over_valence": 1.68, "under_conduction": 0.94}, "from the edges of amorphous Al₂O₃, eV": {"over_valence": 1.28, "under_conduction": 4.15}, "eV in a cell of twice the area": 1.7}}, {"charges": "+1/−1", "eV": {"HSE06": 1.13, "HISS": 1.52, "TASK": 0.06, "r²SCAN": 0.17}, "against amorphous InGaZnO₄": {"in the gap": ["HSE06", "HISS", "TASK", "r²SCAN"]}, "in_HSE06": {"both_charges_can_be_the_lowest": true, "mass_weighted_distortion_angstrom_root_u": 22.2, "note": "The two charges differ in their bonds, so the distortion and any relaxation energy include that rebonding, which may have a barrier.", "from the edges of amorphous InGaZnO₄, eV": {"over_valence": 1.13, "under_conduction": 1.5}, "from the edges of amorphous Al₂O₃, eV": {"over_valence": 0.73, "under_conduction": 4.71}}}, {"charges": "0/−1", "eV": {"HSE06": 0.57, "HISS": 0.9, "TASK": -0.31, "r²SCAN": -0.2}, "against amorphous InGaZnO₄": {"in the gap": ["HSE06", "HISS"], "under the valence edge": ["TASK", "r²SCAN"]}, "in_HSE06": {"both_charges_can_be_the_lowest": false, "mass_weighted_distortion_angstrom_root_u": 12.8, "note": "The two charges differ in their bonds, so the distortion and any relaxation energy include that rebonding, which may have a barrier.", "from the edges of amorphous InGaZnO₄, eV": {"over_valence": 0.57, "under_conduction": 2.05}, "from the edges of amorphous Al₂O₃, eV": {"over_valence": 0.17, "under_conduction": 5.27}, "at the fixed atoms of charge 0": {"vertical_level_eV": 2.61, "relaxation_energy_eV": 2.04}}}], "U = E(q+1) + E(q−1) − 2E(q), in eV, by q": {"0": {"HSE06": -1.11, "HISS": -1.23, "TASK": -0.75, "r²SCAN": -0.74}}, "charge_states": [{"charge": "+1", "formation_energy_eV": {"HSE06": -0.69, "HISS": -1.25, "r²SCAN": 0.01}, "in_HSE06": {"net_spin_moment_mu_B": 0, "atoms": [{"atom": "Cl271", "bonds_angstrom": {"Ga14": 2.186, "Zn59": 2.463}, "bond_angles_degrees": [89.4], "iao_charge": -0.22}, {"atom": "Ga7", "bonds_angstrom": {"O225": 1.823, "O119": 1.906, "O117": 1.942, "O102": 1.97, "O83": 2.048}, "iao_charge": 1.13, "iao_charge_in_the_clean_stack": 1.17}, {"atom": "O84", "bonds_angstrom": {"O102": 1.465, "In39": 2.036}, "bond_angles_degrees": [95.9], "iao_charge": -0.46, "iao_charge_in_the_clean_stack": -0.89}, {"atom": "Ga14", "bonds_angstrom": {"O264": 1.806, "O260": 1.889, "O138": 1.941, "Cl271": 2.186}, "bond_angles_degrees": [94.3, 95.4, 103.8, 109.2, 127.1, 129.4], "iao_charge": 0.99, "iao_charge_in_the_clean_stack": 1.07}, {"atom": "In31", "bonds_angstrom": {"O130": 2.003, "O70": 2.036, "O112": 2.049, "O206": 2.249}, "bond_angles_degrees": [80.7, 95.3, 97.1, 97.1, 114.5, 148.5], "iao_charge": 1.26, "iao_charge_in_the_clean_stack": 1.25}, {"atom": "O117", "bonds_angstrom": {"Ga8": 1.861, "Ga7": 1.942, "In25": 2.251}, "bond_angles_degrees": [92.3, 98.5, 108.2], "iao_charge": -0.8, "iao_charge_in_the_clean_stack": -0.82}, {"atom": "In39", "bonds_angstrom": {"O218": 2.034, "O84": 2.036, "O261": 2.071, "O70": 2.18, "O72": 2.268}, "iao_charge": 1.24, "iao_charge_in_the_clean_stack": 1.25}, {"atom": "O102", "bonds_angstrom": {"O84": 1.465, "Ga2": 1.903, "Ga7": 1.97}, "bond_angles_degrees": [95.7, 111.7, 148.8], "iao_charge": -0.41, "iao_charge_in_the_clean_stack": -0.78}], "new_bonds_angstrom": {"Ga6–O258": 2.26, "Ga7–O83": 2.05, "Ga7–O117": 1.94, "Ga14–Cl271": 2.19, "In39–O84": 2.04, "Zn59–Cl271": 2.46, "O84–O102": 1.46, "Al146–O213": 2.21}, "broken_bonds_angstrom": {"Ga7–O84": 2.86, "Ga14–O84": 3.54, "In31–O117": 2.8, "In39–O102": 2.63, "Zn59–O84": 4.01}, "largest_move_of_a_host_atom_angstrom": {"within 5 Å": 2.79, "beyond": 0.26}, "included_correction_for_periodic_images_eV": 0.02, "near_atoms_angstrom": {"Cl271": [0.02, -0.06, 0.04], "Ga14": [-1.9, 0.87, 0.5], "Zn59": [-1.1, -1.52, -1.6], "O102": [1.61, 1.7, -1.64], "O62": [-0.93, -2.08, 1.86], "O84": [0.28, 2.23, -1.94], "O138": [-2.51, 0.88, -1.35], "Al182": [0.28, -1.1, 2.81], "O113": [1.86, -0.36, 2.45], "O225": [1.17, 2.41, 1.57], "O241": [-0.08, -0.49, -3.07], "O112": [-0.25, -3.04, -0.86], "O115": [-0.19, 0.62, 3.14], "Ga7": [2.27, 2.33, 0.11], "O260": [-2.66, 0.01, 2.0], "Ga2": [1.58, 0.34, -2.98], "O119": [3.35, 0.76, 0.21], "O264": [-2.22, 2.62, 0.79], "Al146": [1.49, 1.36, 2.98], "O117": [1.86, 4.17, -0.34], "In25": [0.85, 4.53, 1.64], "O130": [2.58, -4.13, -0.91], "In39": [0.87, 3.43, -3.47], "In31": [0.79, -4.61, -1.67], "O72": [1.74, 1.57, -4.43], "O83": [4.07, 3.14, 0.61], "O206": [1.08, -3.65, -3.69], "O70": [-0.33, 5.13, -2.81], "Ga8": [3.59, 4.86, -0.24], "O218": [2.51, 4.63, -3.61], "O261": [-0.02, 3.96, -5.26]}}, "change of HSE06's formation energy in a cell of twice the area, eV": -0.1, "higher_forms_without_the_electronic_search": {"HSE06": [{"eV_higher": 0.13, "net_spin_moment_mu_B": 0, "new_bonds_angstrom": {"Ga6–O258": 2.14, "Ga7–O117": 1.95, "Zn59–O224": 2.15, "Zn59–Cl271": 2.58, "O84–Cl271": 1.65}, "broken_bonds_angstrom": {"Ga7–O84": 2.4, "In31–O117": 2.62, "Zn59–O84": 3.66}}], "r²SCAN": [{"eV_higher": 0.03, "net_spin_moment_mu_B": 0, "new_bonds_angstrom": {"Ga6–O258": 2.14, "Ga7–O83": 2.18, "Ga7–O117": 1.99, "O84–Cl271": 1.68}, "broken_bonds_angstrom": {"Ga7–O84": 3.75}}, {"eV_higher": 0.2, "net_spin_moment_mu_B": 0, "new_bonds_angstrom": {"Ga3–O84": 2.01, "Ga6–O258": 2.14, "Ga7–O83": 2.17, "Ga7–O117": 1.98, "Ga14–Cl271": 2.21, "O84–O138": 1.48}, "broken_bonds_angstrom": {"Ga3–O138": 2.87, "Ga7–O84": 4.96, "Ga14–O138": 2.75, "In31–O117": 2.62}}, {"eV_higher": 0.25, "net_spin_moment_mu_B": 0, "new_bonds_angstrom": {"Ga6–O258": 2.17, "Ga7–O83": 2.07, "Ga7–O117": 1.98, "Ga8–O130": 2.18, "Ga14–Cl271": 2.22, "Zn59–Cl271": 2.46, "O84–Al178": 1.86, "O84–O264": 1.56}, "broken_bonds_angstrom": {"Ga7–O84": 3.91, "Zn59–O84": 4.96}}, {"eV_higher": 0.81, "net_spin_moment_mu_B": 0, "new_bonds_angstrom": {"In31–O218": 2.44, "Zn59–O138": 2.07, "Zn59–Cl271": 2.29, "O112–Cl271": 1.67}, "broken_bonds_angstrom": {"In38–O138": 2.69, "Zn59–O112": 3.06}}, {"eV_higher": 0.87, "net_spin_moment_mu_B": 0, "new_bonds_angstrom": {"In40–Cl271": 2.51, "O130–Cl271": 1.68}, "broken_bonds_angstrom": {"In40–O130": 2.84}}]}}, {"charge": "0", "formation_energy_eV": {"HSE06": 0.99, "HISS": 0.88, "r²SCAN": 0.55}, "in_HSE06": {"net_spin_moment_mu_B": 1, "atoms": [{"atom": "Cl271", "bonds_angstrom": {"Ga14": 2.167, "Zn59": 2.427}, "bond_angles_degrees": [93.2], "iao_charge": -0.22}, {"atom": "O84", "bonds_angstrom": {"Ga14": 1.872, "In39": 2.128}, "bond_angles_degrees": [163.1], "iao_charge": -0.53, "iao_charge_in_the_clean_stack": -0.89}, {"atom": "O102", "bonds_angstrom": {"Ga2": 1.881, "Ga7": 1.896, "In39": 2.213}, "bond_angles_degrees": [97.3, 124.1, 138.4], "iao_charge": -0.69, "iao_charge_in_the_clean_stack": -0.78}, {"atom": "Ga7", "bonds_angstrom": {"O225": 1.842, "O102": 1.896, "O119": 1.943, "O117": 1.984, "O83": 2.001}, "iao_charge": 1.11, "iao_charge_in_the_clean_stack": 1.17}, {"atom": "Ga14", "bonds_angstrom": {"O264": 1.814, "O138": 1.859, "O84": 1.872, "Cl271": 2.167}, "bond_angles_degrees": [87.9, 102.3, 103.1, 106.5, 120.3, 127.8], "iao_charge": 0.98, "iao_charge_in_the_clean_stack": 1.07}, {"atom": "O260", "bonds_angstrom": {"Al157": 1.802, "Al192": 1.84, "Al180": 1.882}, "bond_angles_degrees": [95.7, 100.3, 122.0], "iao_charge": -0.92, "iao_charge_in_the_clean_stack": -0.81}, {"atom": "In31", "bonds_angstrom": {"O130": 2.013, "O70": 2.032, "O112": 2.053, "O206": 2.269}, "bond_angles_degrees": [80.5, 94.4, 95.8, 97.6, 115.8, 146.6], "iao_charge": 1.25, "iao_charge_in_the_clean_stack": 1.25}, {"atom": "O117", "bonds_angstrom": {"Ga8": 1.859, "Ga7": 1.984, "In25": 2.249}, "bond_angles_degrees": [94.4, 97.0, 107.1], "iao_charge": -0.8, "iao_charge_in_the_clean_stack": -0.82}], "new_bonds_angstrom": {"Ga7–O83": 2.0, "Ga7–O117": 1.98, "Ga8–O130": 2.22, "Ga14–Cl271": 2.17, "In39–O84": 2.13, "Zn59–Cl271": 2.43}, "broken_bonds_angstrom": {"Ga7–O84": 3.34, "Ga14–O260": 3.57, "In31–O117": 2.66, "Zn44–O138": 2.66, "Zn59–O84": 3.96}, "largest_move_of_a_host_atom_angstrom": {"within 5 Å": 2.95, "beyond": 0.24}, "hirshfeld_spins": {"O84": 0.68, "O102": 0.26}, "hyperfine_couplings_MHz": [{"atom": "O84", "isotope": "O-17", "isotropic": -58.8, "principal_values": [-288.8, 54.7, 57.6]}, {"atom": "O102", "isotope": "O-17", "isotropic": -60.4, "principal_values": [-151.8, -15.0, -14.5]}, {"atom": "Ga14", "isotope": "Ga-69", "isotropic": -78.5, "principal_values": [-82.2, -79.2, -74.0]}, {"atom": "Ga7", "isotope": "Ga-69", "isotropic": -28.1, "principal_values": [-29.6, -28.2, -26.5]}], "localised_orbitals": [{"eV": 2.23, "spin": "down", "filling": 0.0, "share_on_the_near_atoms": 0.91, "largest_shares": {"O84": 0.62, "O102": 0.23}}], "included_correction_for_periodic_images_eV": -0.01, "near_atoms_angstrom": {"Cl271": [0.0, 0.0, 0.0], "Ga14": [-1.28, 1.67, -0.51], "Zn59": [-1.07, -1.48, -1.59], "O62": [-0.91, -2.06, 1.88], "O225": [1.09, 2.43, 1.34], "O113": [1.78, -0.38, 2.39], "O241": [-0.02, -0.47, -3.06], "O112": [-0.2, -2.99, -0.84], "Al182": [0.19, -1.07, 2.92], "O138": [-2.51, 0.9, -1.66], "O84": [-0.44, 2.41, -2.01], "O102": [1.77, 1.94, -1.85], "O115": [-0.2, 0.7, 3.15], "Ga7": [2.28, 2.37, -0.07], "Al146": [1.41, 1.37, 2.72], "O119": [3.28, 0.74, 0.24], "Ga2": [1.63, 0.41, -2.94], "O260": [-2.77, -0.07, 2.22], "O264": [-2.22, 2.73, 0.62], "Al192": [-2.58, -1.86, 2.61], "Al157": [-1.9, 0.65, 3.63], "O117": [1.84, 4.28, -0.41], "In39": [0.94, 3.4, -3.29], "In25": [0.88, 4.59, 1.61], "In31": [0.81, -4.6, -1.63], "O130": [2.63, -4.15, -0.91], "Al180": [-4.65, -0.1, 2.12], "O83": [4.0, 3.14, 0.58], "O206": [1.12, -3.63, -3.66], "O70": [-0.3, 5.14, -2.77], "Ga8": [3.57, 4.93, -0.29]}}, "change of HSE06's formation energy in a cell of twice the area, eV": -0.08, "higher_forms_without_the_electronic_search": {"r²SCAN": [{"eV_higher": 1.2, "net_spin_moment_mu_B": 1, "new_bonds_angstrom": {"In40–Cl271": 2.68, "Zn59–Cl271": 2.46}}]}}, {"charge": "−1", "formation_energy_eV": {"HSE06": 1.56, "HISS": 1.78, "r²SCAN": 0.35}, "in_HSE06": {"net_spin_moment_mu_B": 0, "atoms": [{"atom": "Cl271", "bonds_angstrom": {"Ga14": 2.225, "Zn59": 2.363}, "bond_angles_degrees": [95.5], "iao_charge": -0.27}, {"atom": "Ga7", "bonds_angstrom": {"O225": 1.853, "O102": 1.863, "O119": 1.953, "O117": 1.97, "O83": 2.037}, "iao_charge": 1.1, "iao_charge_in_the_clean_stack": 1.17}, {"atom": "O84", "bonds_angstrom": {"Ga14": 1.811, "Zn43": 1.987, "In39": 2.064}, "bond_angles_degrees": [99.9, 106.2, 150.5], "iao_charge": -0.95, "iao_charge_in_the_clean_stack": -0.89}, {"atom": "Ga14", "bonds_angstrom": {"O264": 1.792, "O84": 1.811, "O138": 1.872, "Cl271": 2.225}, "bond_angles_degrees": [91.3, 95.8, 112.0, 116.4, 116.9, 120.3], "iao_charge": 0.99, "iao_charge_in_the_clean_stack": 1.07}, {"atom": "O260", "bonds_angstrom": {"Al157": 1.802, "Al192": 1.831, "Al180": 1.879}, "bond_angles_degrees": [95.6, 100.5, 124.0], "iao_charge": -0.92, "iao_charge_in_the_clean_stack": -0.81}, {"atom": "Ga17", "bonds_angstrom": {"O64": 1.809, "O243": 1.869, "O95": 1.881, "O238": 2.088, "O245": 2.261}, "iao_charge": 1.06, "iao_charge_in_the_clean_stack": 1.06}, {"atom": "O131", "bonds_angstrom": {"Ga19": 1.827, "Zn45": 1.865, "In22": 2.152}, "bond_angles_degrees": [98.9, 115.8, 122.9], "iao_charge": -0.98, "iao_charge_in_the_clean_stack": -0.95}, {"atom": "In29", "bonds_angstrom": {"O64": 2.025, "O110": 2.121, "O104": 2.145, "O261": 2.17, "O245": 2.277}, "iao_charge": 1.23, "iao_charge_in_the_clean_stack": 1.23}], "new_bonds_angstrom": {"Ga7–O83": 2.04, "Ga7–O117": 1.97, "Ga8–O130": 2.04, "Ga14–Cl271": 2.22, "Ga17–O245": 2.26, "In39–O84": 2.06, "Zn43–O84": 1.99, "Zn44–O253": 2.05, "Zn59–Cl271": 2.36}, "broken_bonds_angstrom": {"Ga7–O84": 3.6, "Ga14–O260": 3.75, "Ga17–O131": 2.58, "In29–O263": 2.67, "In31–O117": 2.8, "In40–O130": 2.53, "Zn43–O245": 3.21, "Zn44–O138": 3.43, "Zn44–O264": 3.13, "Zn59–O84": 4.18}, "largest_move_of_a_host_atom_angstrom": {"within 5 Å": 3.33, "beyond": 1.44}, "included_correction_for_periodic_images_eV": 0.01, "near_atoms_angstrom": {"Cl271": [-0.11, 0.19, 0.0], "Zn59": [-1.04, -1.36, -1.52], "Ga14": [-1.4, 1.89, -0.61], "O62": [-0.93, -2.08, 1.88], "O113": [1.78, -0.42, 2.34], "O225": [1.17, 2.43, 1.33], "O112": [-0.2, -2.92, -0.81], "O241": [0.02, -0.4, -3.03], "Al182": [0.2, -1.1, 2.89], "O138": [-2.54, 0.88, -1.71], "O115": [-0.17, 0.68, 3.16], "Ga7": [2.3, 2.35, -0.14], "Al146": [1.43, 1.34, 2.68], "O119": [3.28, 0.7, 0.24], "O102": [1.96, 1.97, -1.93], "Ga2": [1.69, 0.45, -2.95], "O84": [-0.73, 2.77, -2.05], "O260": [-2.77, -0.08, 2.26], "O264": [-2.08, 2.91, 0.7], "Al192": [-2.58, -1.86, 2.63], "Al157": [-1.87, 0.64, 3.64], "O117": [1.81, 4.23, -0.44], "In39": [0.88, 3.39, -3.19], "Al180": [-4.65, -0.12, 2.13], "O83": [4.04, 3.14, 0.54], "Zn43": [-2.01, 4.24, -2.44], "O104": [-2.83, 3.08, -3.81], "O110": [-1.39, 1.33, -5.6], "O261": [0.03, 3.97, -5.12], "In29": [-1.96, 3.36, -5.75], "O245": [-2.34, -5.43, -5.34], "O243": [-2.23, -3.38, -7.69], "O64": [-2.23, 4.13, -7.6], "Ga17": [-2.8, -5.16, -7.54], "O95": [-4.51, -5.14, -6.75], "In22": [-1.06, 3.35, -9.23], "Zn45": [0.5, -4.67, -9.8], "O131": [-1.13, 5.49, -9.48], "O238": [-3.79, -4.88, -9.36], "Ga19": [-2.54, -5.41, -10.63]}}, "higher_forms_without_the_electronic_search": {"r²SCAN": [{"eV_higher": 0.07, "net_spin_moment_mu_B": 0, "new_bonds_angstrom": {"Ga7–O83": 2.05, "Ga7–O117": 1.97, "Ga8–O130": 2.07, "Ga14–Cl271": 2.25, "In39–O84": 2.05, "Zn43–O84": 2.08, "Zn44–O253": 2.09, "Zn59–Cl271": 2.37}, "broken_bonds_angstrom": {"Ga7–O84": 3.63, "Ga14–O260": 3.73, "In31–O117": 2.87, "In39–O72": 2.96, "Zn43–O245": 2.32, "Zn44–O138": 3.41, "Zn44–O264": 3.1, "Zn59–O84": 4.16}}, {"eV_higher": 0.12, "net_spin_moment_mu_B": 0, "new_bonds_angstrom": {"Ga7–O83": 2.0, "Ga7–O117": 2.0, "Ga8–O130": 2.13, "Ga14–Cl271": 2.19, "Ga17–O245": 2.24, "In39–O84": 2.09, "Zn43–O84": 2.0, "Zn59–Cl271": 2.42}, "broken_bonds_angstrom": {"Ga7–O84": 3.45, "Ga14–O260": 3.67, "Ga17–O131": 2.61, "In31–O117": 2.66, "Zn43–O245": 3.22, "Zn44–O138": 2.87, "Zn59–O84": 4.28}}, {"eV_higher": 0.22, "net_spin_moment_mu_B": 0, "new_bonds_angstrom": {"Ga7–O83": 2.01, "Ga7–O117": 2.02, "Ga8–O130": 2.17, "Ga14–Cl271": 2.22, "In38–O84": 2.3, "In39–O84": 2.06, "Zn44–O104": 2.2, "Zn59–Cl271": 2.4}, "broken_bonds_angstrom": {"Ga7–O84": 3.69, "Ga14–O260": 3.78, "Zn44–O264": 2.81, "Zn59–O84": 3.83}}, {"eV_higher": 0.6, "net_spin_moment_mu_B": 0, "new_bonds_angstrom": {"Ga7–O117": 1.94, "Ga14–Cl271": 2.32, "In39–O84": 2.1, "Zn44–O83": 2.21, "Zn44–O253": 2.12, "Zn59–Cl271": 2.36}, "broken_bonds_angstrom": {"Ga14–O260": 3.58, "In31–O117": 2.86, "In39–O72": 2.85, "Zn44–O138": 3.61, "Zn44–O264": 2.91, "Zn59–O84": 4.15}}, {"eV_higher": 1.54, "net_spin_moment_mu_B": 0, "new_bonds_angstrom": {"Ga7–Cl271": 2.51, "In40–Cl271": 2.56, "Zn59–Cl271": 2.66, "O82–Al176": 1.99, "O105–Al153": 2.01}, "broken_bonds_angstrom": {"In40–O105": 2.97, "O82–Al149": 2.57}}]}}], "agreement_of_the_functionals": {"formation_energies_of_one_sign": "2 of 3"}, "run_times": ["r²SCAN relaxation in our DFT code (270 atoms): 71 s on 16 vCPUs (AMD EPYC).", "search of the defect's forms with the learned potential PET-MAD, 2 runs (271 atoms): 649 to 678 s each on 16 vCPUs (AMD EPYC).", "r²SCAN single point with a search for lower states in our DFT code (270 atoms): 135 s on 16 vCPUs (AMD EPYC).", "r²SCAN rough single points on the proposed forms in our DFT code, 8 runs (271 atoms): 129 to 238 s each on 16 vCPUs (AMD EPYC, AMD EPYC 9755, Intel Xeon).", "r²SCAN relaxation in our DFT code, 27 runs (270 to 271 atoms): 13 to 46 s each on one H100.", "relaxations with a learned potential, and not DFT, 6 runs (271 atoms): 11 to 47 s each on one shared H100.", "r²SCAN single point with a search for lower states in our DFT code, 4 runs (271 atoms): 13 to 24 s each on one H100.", "HSE06 relaxation in our DFT code (270 atoms): 19 s on one H200.", "HSE06 single point with a search for lower states in our DFT code (270 atoms): 35 s on one H200.", "HSE06 relaxation in our DFT code, 7 runs (271 to 541 atoms): 21 to 104 s each on one H100.", "HSE06 single point with a search for lower states in our DFT code, 4 runs (271 atoms): 38 to 46 s each on one H100.", "HISS single point with a search for lower states in our DFT code, 4 runs (270 to 271 atoms): 60 to 83 s each on one H100.", "TASK single point with a search for lower states in our DFT code, 3 runs (271 atoms): 13 to 22 s each on one H100.", "TASK single point with a search for lower states in our DFT code (270 atoms): 129 s on 16 vCPUs (AMD EPYC).", "HSE06 relaxation in our DFT code (540 atoms): 555 s on 60 vCPUs (Intel Xeon)."]}